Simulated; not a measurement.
{"formula": "NiCO3", "space_group": "R-3c", "property": "the thermal expansion, the Grüneisen parameter, and the volume and bulk modulus when warm", "method": {"name": "quasi-harmonic phonons, starting from the crystal as relaxed in r²SCAN+U (U = 2.4 eV on Ni)", "program": "The DFT code; the learned potential PET-OMat", "settings": {"functional": "PBEsol", "axes": false}, "run_in": "PBEsol", "by_quantity": ["bulk modulus: PBEsol, Reuss's bound at 300 K, on the crystal relaxed again in that", "Grüneisen parameter: PBEsol, quasi-harmonic to first order, at 300 K, on the crystal relaxed again in that", "heat capacity: PBEsol, quasi-harmonic to first order, at constant pressure, with the electrons' part, if any, at 300 K, on the crystal relaxed again in that", "linear thermal expansion: PBEsol, quasi-harmonic to first order, at 300 K, on the crystal relaxed again in that; a mean over directions", "mean linear thermal expansion: PBEsol, quasi-harmonic to first order, on the crystal relaxed again in that; a mean over directions"], "in_general": "Phonons at a few wavevectors are calculated with the crystal pulled and pushed, after relaxing it in the chosen functional. Grüneisen's relation gives the expansion, at the volume of 0 K. Further anharmonicity and magnetic disorder are left out. For 50 simple crystals at 300 K, PBEsol and r²SCAN were typically 5–10% off measurement, and one time in ten a quarter off (Adachi, 2009; Corruccini and Gniewek, 1961; others). The DFT code gives the forces and stresses. Our own scripts take the compliance and the phonons by finite differences, and sum over the modes. Learned potentials, on structures that they relaxed, usually guide the choice of wavevectors and swelling.", "caveats": ["Learned potentials only chose its wavevectors and screened its stability.", "This first-order formula was chosen here over the full quasi-harmonic one because it matched measured expansions better, and this crystal may have been among those compared."]}, "values": {"mean_linear_thermal_expansion_at_300_K_by_PBEsol_in_10⁻⁶/K": 9.7, "mean_linear_thermal_expansion_from_300_to_1000_K_by_PBEsol_in_10⁻⁶/K": 11.4, "mean_Grüneisen_parameter_at_300_K_by_PBEsol": 1.35, "thermal_pressure_coefficient_at_300_K_by_PBEsol_in_MPa/K": 3.9, "Reuss_bulk_modulus_at_300_K_by_PBEsol_in_GPa": "130.9 (and 139.5 at 0 K without vibrations)", "heat_capacity_at_constant_pressure_at_300_K_by_PBEsol_in_J/(K·mol_of_atoms)": 15.6, "volume_at_300_K_with_vibrations_by_PBEsol_in_Å³_per_atom": "8.87 (and 8.74 without them)", "mean_linear_thermal_expansion_at_300_K_in_the_full_quasi-harmonic_approximation_by_PBEsol_in_10⁻⁶/K": 10.2, "share_of_the_positive_part_of_the_expansion_at_300_K_that_modes_with_a_negative_Grüneisen_parameter_cancel_by_PBEsol_in_%": 0}, "structure": {"cell": {"a": 4.608, "c": 14.694}, "sites": [["Ni", "6b", 0, 0, 0], ["C", "6a", 0, 0, 0.25], ["O", "18e", 0.2787, 0, 0.25]], "relaxed_in": "r²SCAN+U (U = 2.4 eV on Ni)", "starting_structure": "a measured one from the Crystallography Open Database"}, "notes_on_the_results": {"notes": ["Thermal expansion, quasi-harmonic to first order, in the DFT code with PBEsol, after relaxing the crystal again in that method, to 8.74 Å³ per atom. Its largest moment there is 1.51 μB, where r²SCAN+U gave 1.72. The phonons are frozen waves at one special wavevector, in a supercell of 20 atoms, with the crystal pulled and pushed by up to 0.8%. The wavevectors were chosen by the learned potential PET-OMat, which gives 12.0 × 10⁻⁶/K for the mean coefficient, on a structure that the potential relaxed and DFT didn't. In our tests such a set typically missed a denser one's mean coefficient by 1%, and one time in ten by 4%.", "At 300 K the mean linear coefficient is 9.7 × 10⁻⁶/K. The mean coefficient is 3.5 at 100 K, 7.9 at 200 K, 10.6 at 400 K, 11.1 at 500 K, 11.7 at 700 K, 12.0 at 1000 K and 12.2 at 1300 K, and averages 11.4 from 300 to 1000 K. The modes and the stiffness are kept as at 0 K, so a real crystal's coefficient usually rises further when hot.", "At 300 K the coefficient is the mean Grüneisen parameter, 1.35, times the heat capacity, 2.90 J/(K cm³), over three times the bulk modulus, 133.7 GPa by Reuss's bound, all at the volume that zero-point motion gives at 0 K. The first two multiply to the thermal pressure coefficient, by which the pressure rises at fixed volume: 3.90 MPa/K. The full quasi-harmonic approximation, which lets the crystal soften as it swells and here, as a simplification, takes each frequency as a straight line in the strain, gives 10.2 × 10⁻⁶/K, and in insulators tends to overshoot.", "The lowest third of the modes, at 208 cm⁻¹ on average and with 50% of their kinetic energy on Ni, have a Grüneisen parameter of 1.30, and add 4.6 × 10⁻⁶/K to the mean coefficient. For the middle third (407 cm⁻¹, 83% on O) those are 1.72 and 4.9, and for the highest (1083 cm⁻¹, 54% on O) 0.25 and 0.2. In our test, a finer set of wavevectors typically moved such a parameter by under 0.1, but by up to 0.4, and a frequency by up to 6%. Modes with a negative Grüneisen parameter cancel under 1% of what the rest adds.", "Zero-point motion changes the static crystal's volume by +0.99%, and warming to 300 K by a further +0.48%, which makes 8.87 Å³ per atom. That takes the bulk modulus from the static crystal's 139.5 GPa to 130.9. The heat capacity at 300 K is 15.4 J/(K·mol of atoms) at constant volume, and 15.6 at constant pressure.", "The calculated modes' frequencies follow, in cm⁻¹ at the volume of 0 K, with each one's Grüneisen parameter under an even pressure in brackets. At q = (0, 1/2, 1): 151 (1.25), 155 (0.71), 176 (0.96), 185 (1.23), 190 (0.92), 217 (1.75), 237 (1.28), 246 (1.65), 257 (1.61), 271 (1.66), 287 (1.48), 309 (1.96), 318 (1.65), 338 (1.48), 344 (2.36), 355 (2.05), 356 (1.90), 383 (2.25), 684 (0.42), 701 (0.49), 708 (0.48), 713 (0.49), 798 (−0.13), 803 (−0.11), 1058 (0.32), 1062 (0.32), 1394 (0.37), 1397 (0.38), 1418 (0.40), 1478 (0.38). Here q is in the reciprocal axes of the conventional cell.", "In DFT the crystal is stable at the wavevectors that were calculated, near the volume that zero-point motion gives it, and hasn't been tested elsewhere. It is stable throughout the zone in the learned potential PET-OMat, on a structure that the potential relaxed and DFT didn't. Left out are defects, melting and other changes of phase, and any anharmonicity beyond the modes' shift with strain. The spins keep their order at 0 K, so what its loss does to the volume, which makes Invar and other magnets shrink, is left out too."], "on_the_method": {"caveats": ["The wavevectors were chosen by the learned potential PET-OMat, which gives 12.0 × 10⁻⁶/K for the mean coefficient, on a structure that the potential relaxed and DFT didn't. In our tests such a set typically missed a denser one's mean coefficient by 1%, and one time in ten by 4%.", "For the middle third (407 cm⁻¹, 83% on O) those are 1.72 and 4.9, and for the highest (1083 cm⁻¹, 54% on O) 0.25 and 0.2. In our test, a finer set of wavevectors typically moved such a parameter by under 0.1, but by up to 0.4, and a frequency by up to 6%."]}}, "run_times": {"this_calculation": ["PBEsol single point, 12 runs (10 atoms, spin-polarised): from 4 s (100 k-points) to 12 s (448 k-points) on 4 vCPUs (AMD EPYC), summing to 74 s.", "PBEsol single point, 20 runs (20 atoms, 144 k-points, spin-polarised): 17 to 44 s each on 16 vCPUs, summing to 8.3 min.", "PBEsol relaxation (10 atoms, 100 k-points, spin-polarised, 5 steps): 15 s on 4 vCPUs (AMD EPYC).", "The learned potential PET-OMat, relaxation, and quasi-harmonic phonons in supercells (10-atom unit cell): 36 s on 4 vCPUs (AMD EPYC).", "Together these used 2.4 vCPU-hours."]}}